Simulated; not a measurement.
{"formula": "ScInS2", "space_group": "R-3m", "property": "relaxed structure and formation energy", "method": {"name": "r²SCAN", "program": "dft", "known_error": "On compounds other than oxides and halides in our tests, it missed measured formation enthalpies by 0.06 eV per atom and volumes by 1.6% on average. Its competing phases and elements may have used any of our builds. Put on one zero, their energies agreed within 0.13 meV per atom in nine of ten, but about one magnetic run in fifty ended in another state."}, "notes": ["The hull is built from a list of measured and predicted phases of these elements, in the same method. Most of those were relaxed by a learned potential and then loosely by DFT, which in a few left the potential's cell as it was.", "In our tests the cohesive energies of 22 transition metals missed by 0.4 eV per atom on average, and a compound carries its elements' errors in proportion.", "The formation energy is relative to hcp Sc (ferromagnetic in r²SCAN, unlike the real metal; the moments lower that metal by about 40 meV per Sc atom), tetragonal In and orthorhombic S₈."], "caution": "Some of these results are doubtful; see the notes after them.", "structure": {"cell": {"a": 3.753, "c": 22.289}, "sites": [["Sc", "3a", 0, 0, 0], ["In", "3b", 0, 0, 0.5], ["S", "6c", 0, 0, 0.2691]], "relaxed_in": "r²SCAN", "before_relaxation": {"source": "a calculated one from the Alexandria database", "space_group": "R-3m", "cell": {"a": 3.763, "c": 22.345}, "sites": [["Sc", "3a", 0, 0, 0], ["In", "3b", 0, 0, 0.5], ["S", "6c", 0, 0, 0.269]]}}, "values": {"formation_energy_eV_per_atom": -1.5, "energy_above_hull_meV_per_atom": 49, "cohesive_energy_eV_per_atom": 4.58, "band_gap_eV": 0.62, "gap_is_direct": false, "least_direct_gap_eV": 1.53, "density_g_per_cm3": 4.1, "volume_Å3_per_atom": 22.66, "magnetic_order": "none", "dimensions_of_bonding": 3, "is_polar": false, "nearest_neighbours_Å": {"Sc–S": 2.6, "In–S": 3.15}, "neighbours": {"Sc": "6 S at 2.60 Å [ScS₆ octahedron]", "In": "6 S at 3.15 Å", "S": "3 Sc at 2.60 Å and 3 In at 3.15 Å"}, "shortest_distances_of_other_pairs_Å": {"Sc–Sc": 3.75, "In–In": 3.75}, "lowest_mixture_of_other_formulas": [{"formula": "Sc2S3", "space_group": "Fddd", "share_of_atoms": 0.625, "formation_energy_eV_per_atom": -2.197, "structure_is_from": "the Materials Project"}, {"formula": "InS", "space_group": "P6_3/mmc", "share_of_atoms": 0.25, "formation_energy_eV_per_atom": -0.707, "structure_is_by_analogy": true}, {"formula": "In", "share_of_atoms": 0.125}], "energy_above_that_mixture_meV_per_atom": 49}, "notes_on_the_results": {"notes": ["A learned potential took the relaxation's first steps, and DFT finished it. Its relaxation looked for no distortion of lower symmetry, except any that an order of spins or orbitals brings. A separate calculation of its harmonic phonons, in the same method, gave an imaginary mode. That may mean that the crystal would distort at 0 K. These values are for the structure as given.", "With a gap as narrow as this crystal's, r²SCAN can put the wrong valley lowest, as it does in Ge.", "Through its 6 S, Sc shares edges with 6 Sc and 6 In, and corners with 6 In. Through its 6 S, In shares edges with 6 Sc and 6 In, and corners with 6 Sc.", "Another structure of this formula, one built by analogy with a form of TlScS₂, in space group P6_3/mmc, lies 7 meV per atom below the crystal. That structure has a formation energy of −1.507 eV per atom and 22.5 Å³ per atom, and is listed with 8 atoms in its primitive cell. On its own mesh of k-points, that structure's gap is 0.8 eV in r²SCAN (a full calculation, which looks between those k-points, may find it up to 1 eV narrower, or closed).", "The InS in the mixture lies 5 meV per atom below a measured form, which is in space group Pnnm (COD 1540925).", "No moments survive from a start with parallel spins.", "The band gap is indirect, from the zone-boundary point k = (0, 0, 1.5) to the zone-boundary point k = (0, 0.5, 1). The least direct gap lies at the zone-boundary point k = (0, 0, 1.5). Here k is in the reciprocal axes of the conventional cell.", "At its size, the gap in r²SCAN is typically 20 to 40% too narrow, by our tests, and can be under half the real one."]}, "run_times": {"relaxation_and_ground_state": ["The learned potential PET-MAD, first guess at the structure, which DFT may not use (4 atoms): 12 s on 4 vCPUs (Intel Xeon).", "r²SCAN single point (4 atoms, 100 k-points, spin-polarised): 6 s on 4 vCPUs (AMD EPYC).", "r²SCAN relaxation, 2 runs (4 atoms): 7 s (400 k-points, 2 steps) and 8 s (100 k-points, 6 steps) on 4 vCPUs (AMD EPYC).", "r²SCAN single point with band energies, 3 runs (4 atoms, 256 k-points): from 4 s (bands at 7 k-points) to 8 s (bands at 154 k-points) on 4 vCPUs (AMD EPYC), summing to 17 s.", "Together these used 3.3 vCPU-minutes."]}}